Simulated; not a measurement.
{"formula": "ScB2", "space_group": "P6/mmm", "property": "core-level shift in X-ray photoemission", "of": {"line": "B 1s", "reference": "ZrB₂, in space group 191"}, "method": {"name": "r²SCAN without spin–orbit coupling, with a core electron lifted to the Fermi level on one atom in a supercell of 81 atoms, and the valence electrons relaxed (ΔSCF). Our own script subtracts the reference crystal's result", "program": "VASP 6.6.1", "known_error": "In our tests on 43 lines of metals it missed the measured shifts by 0.3 eV on average, and Pd's and Pt's in intermetallics were about 0.6 too high."}, "notes": ["A positive shift is a higher binding energy than the reference's. The initial-state part is from the level's depth in the ground state, and the screening part is positive where the hole is screened less well than in the reference. Satellites, vibrations and surfaces are left out.", "The level's depth is from the crystal's own cell, and the screening part from two runs of the supercell with the same settings, with the hole and without. There the hole's atom is a species of its own, and the others may have softer PAW files.", "The reference was calculated at its measured structure."], "values": {"binding_energy_from_the_fermi_level_eV": 186.56, "binding_energy_shift_eV": -1.34, "initial_state_part_eV": -1.24, "screening_part_eV": -0.11, "counted_from": "the Fermi level", "reference_counted_from": "the Fermi level"}, "structure": {"cell": {"a": 3.142, "c": 3.526}, "sites": [["Sc", "1a", 0, 0, 0], ["B", "2d", "1/3", "2/3", 0.5]], "relaxed_in": "r²SCAN", "starting_structure": "a measured one from the Crystallography Open Database"}, "ground_state": {"method": "r²SCAN", "program": "our DFT code", "energy_above_hull_meV_per_atom": 0, "magnetic_order": "none"}, "run_times": {"this_property": ["VASP, r²SCAN ground state with its core levels, 2 runs (3 atoms, 8,379 k-points): 25 to 29 s each on 16 vCPUs (AMD EPYC).", "VASP, r²SCAN ΔSCF core-level binding energy from a ground state and a core-hole run, 2 runs (81 atoms, 48 k-points): 5.8 to 12 min each on 16 vCPUs.", "Together these used 5.1 vCPU-hours.", "Its runs, timed or not, include those on its reference."]}}